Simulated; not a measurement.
{"formula": "Sr6PaO8", "space_group": "Fm-3m", "property": "orbital make-up of the electronic states", "method": {"name": "r²SCAN, with Löwdin's projections of the states", "program": "our DFT code", "known_error": "In our tests on 61 crystals, our DFT code and VASP agreed within 0.05 eV on a centre and 1 point on a share nine times in ten, but another choice of orbitals often changes a share by 10 to 60% of itself, and typically moves a centre by 0.1 eV, or by 0.3 for an early metal's d and 0.7 for a metal's p."}, "notes": ["Our DFT code projects the states on free atoms' orbitals, made orthogonal by Löwdin's method, and our own script averages over energy, so counts and shares are approximate.", "A shell's centre is the mean energy of the middle 80% of its filled states, over all its element's atoms, and its marks are the means around their 10% and 90% points. Its count includes its share of the bonds, so a formally empty shell has one too.", "What a shell has below the lowest energy that is counted, as in the 2s bands of N, O and F, is left out, so its count can be short.", "Energies are from the valence-band top, and states are counted down to −12 eV. A shell may have gaps between its marks, so its centre is a mean and needn't be a level. Weight in a distant band can pull a mark far out, and the centre too.", "In reality the 5f states of Pa are much changed by spin–orbit coupling and by correlation, which are left out, so their figures are only a rough guide.", "The shares of the highest filled and the lowest empty state are means over any states that are degenerate with them. Those within 0.3 eV can differ, since a flatter band nearby can outweigh that state.", "The rest of the states lies in shells that aren't named, such as most elements' outer s, or in no orbital, as between the atoms. Most metals' empty p shells aren't projected on, so their neighbours' counts and shares take in part of that weight.", "The empty d shell of Sr is projected on for the shares, and not for the counts.", "The d shells of Sr and Pa are wide enough to take in part of the neighbours' states, so their weight in the filled states can be too high.", "The remaining notes are on the crystal's structure and ground state.", "Few compounds of Pa have been made, so a missing competing phase is likelier than usual.", "A partly filled 5f shell has several states in r²SCAN, and a calculation can end in one that is up to 0.1 eV per atom above the lowest, with another gap and another ranking of the magnetic orders.", "r²SCAN puts the filled 5f levels of protactinium too high and the empty ones too low, so the real gap may be much wider than r²SCAN's, as it was by 1.5 to 2 eV in our tests of three dioxides.", "The ground state's two gaps alone don't show whether spin–orbit coupling has inverted the bands.", "r²SCAN can choose the wrong magnetic order, or give one to a crystal that really has none."], "caution": "The crystal's structure or ground state is in some doubt; see the notes after the results.", "values": {"filled_shells": {"Pa 6d": {"electrons_per_atom": 1.6, "centre_eV": -6.04, "lower_mark_eV": -6.5, "upper_mark_eV": -5.4}, "Pa 5f": {"electrons_per_atom": 1.9, "centre_eV": -2.69, "lower_mark_eV": -5.5, "upper_mark_eV": -0.1}, "O 2p": {"electrons_per_atom": 5.2, "centre_eV": -5.12, "lower_mark_eV": -6.0, "upper_mark_eV": -4.3}}, "shares_within_0.3_eV_of_the_valence_band_top_percent": {"Pa 5f": 81, "Sr 4d": 16, "O 2p": 2, "the rest": 1}, "shares_within_0.3_eV_of_the_conduction_band_bottom_percent": {"Sr 4d": 76, "Pa 6d": 6, "Pa 5f": 5, "O 2p": 4, "the rest": 9}, "shares_of_the_highest_filled_state_percent": {"Pa 5f": 91, "Sr 4d": 6, "O 2p": 1, "the rest": 2}, "shares_of_the_lowest_empty_state_percent": {"Sr 4d": 88, "Pa 6d": 7, "O 2p": 3, "the rest": 1}}, "structure": {"cell": {"a": 10.299}, "sites": [["Sr", "24d", 0, 0.25, 0.25], ["Pa", "4a", 0, 0, 0], ["O", "8c", 0.25, 0.25, 0.25], ["O", "24e", 0.2193, 0, 0]], "relaxed_in": "r²SCAN", "starting_structure": "a calculated one from the Alexandria database"}, "ground_state": {"method": "r²SCAN", "program": "our DFT code", "energy_above_hull_meV_per_atom": 30, "magnetic_order": "antiferromagnetic", "kind_of_order_is_decided_in_this_method": false}, "notes_on_the_results": {"notes": ["The remaining notes are on the crystal's structure and ground state.", "The ground state's moments on protactinium are the spins alone, without the orbital moments that spin–orbit coupling brings. The real moments on protactinium, and their order, may be quite different, or they may vanish.", "The magnetic order is undecided, since the lowest states are too close to rank with confidence. The spins lie 7.3 Å or more apart and hardly couple, so they would be paramagnetic at all but the lowest temperatures.", "The gap depends on the order: in r²SCAN and on the same k-points, another state, with a net moment of 1.0 μB per formula unit, has a gap that is 0.13 eV narrower."]}, "run_times": {"this_property": ["Our DFT code, r²SCAN single point with density of states, 2 runs (30 atoms, 5×5×5 k-mesh, 9×9×9 k-mesh for the density of states, spin-polarised): 99 s to 2.8 min each on 16 vCPUs (Intel Xeon).", "Of these, the runs added for the analysis of the shells (methods run: r²SCAN) used 45 vCPU-minutes.", "Of these, the runs added for the analysis of the band edges (methods run: r²SCAN) used 26 vCPU-minutes.", "A calculation may also rest on runs that weren't added for it."]}}